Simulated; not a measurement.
{"material": "amorphous Ba₀.₇Nb₀.₃O₁.₄₅ on 4H-SiC", "family": "amorphous insulators on GaN and silicon carbide", "design": {"channel": "4H-SiC", "host": "Ba", "guest": "Nb", "share": 0.3, "nitrogen": 0}, "what": "one periodic stack of amorphous Ba₀.₇Nb₀.₃O₁.₄₅ and 4H-SiC(0001), with two interfaces", "formula": "Ba24Nb10C120H24O61Si120", "method": "Quenched from the melt with the learned potential PET-MAD, and partly relaxed in r²SCAN with the channel's inner planes held. The barriers use this stack's line-up, HSE06 edges for the channel, and dielectric-dependent PBE0 edges for the vibrating glass. The channel is two mirrored halves, whose backs are capped with hydrogen and face each other across a gap.", "check_against_measurements": {"summary": "Barriers for holes were compared with 18 photoemission values from three groups, mostly of simple oxides on GaN. A change of insulator within one group's values was 0.63 eV off, against 1.03 eV for predicting no change, but among the metal oxides alone it was hardly better than predicting no change. Barriers for electrons failed the same check (1.6 eV off, no better than no change), and oxynitrides, the interface's own dipole and the other properties are unchecked.", "properties": {"barrier for holes": {"bar": "missed, with an error in a change of 0.63 eV, where 0.5 was allowed and predicting no change gives 1.03", "least_change_taken_as_resolved": "0.65 eV"}}, "failed": {"barrier for electrons": "an error in a change of 1.63 eV, against a bar of 0.50 and 1.60 for predicting no change"}}, "known_limit": "Against 12 measured cases on GaN and SiC, ten of this method's conduction edges were within about 0.8 eV, as often high as low. MgO's was about 3 eV too low, and that of an oxide of Al and Ti 1.5 eV too high. So a change in the barrier for electrons between insulators was no better than predicting none.", "caveats": ["By our own rule, a cell is partly crystallised if its cations' strongest Bragg peak is over half a perfect crystal's. Glassy ones have 0.15 to 0.4 of it, and some lie between.", "The hybrid's gaps of these glasses can miss those of real films by about 2 eV either way. Silica's is 9.9 eV against a measured 8.9 (Afanas'ev and Stesmans, 2000), and MgO's barriers on GaN are 2.3 eV for holes and 0.1 for electrons, against a measured 1.2 and 2.8 (Supardan and colleagues, 2019)."], "quench_ps": 13.8, "partly_crystallised": false, "strongest_bragg_peak_of_the_cations": 0.317, "barriers_ev": {"electrons": -1.131, "holes": 3.07}, "r2scan_gap_at_one_k_point_ev": 1.089, "largest_force_left_ev_angstrom": 0.525, "structure_from_learned_potential": {"lattice_angstrom": [[9.228, 5.328, 0.0], [-9.228, 5.328, 0.0], [0.0, 0.0, 49.899]], "sites_fractional": [["Si", 0.9993, 0.4986, 0.5521], ["Si", 0.1724, 0.8385, 0.5495], ["Si", 0.9994, 0.9973, 0.5494], ["Si", 0.1642, 0.3282, 0.5495], ["Si", 0.3338, 0.6675, 0.5486], ["Si", 0.3343, 0.1668, 0.549], ["Si", 0.4918, 0.4978, 0.5495], ["Si", 0.6663, 0.8315, 0.5492], ["Si", 0.5017, 0.0018, 0.5498], ["Si", 0.6678, 0.3358, 0.5504], ["Si", 0.8335, 0.6663, 0.5492], ["Si", 0.8348, 0.1615, 0.5505], ["C", 0.1656, 0.6668, 0.5377], ["C", 0.3371, 0.002, 0.5362], ["C", 0.1662, 0.1628, 0.5366], ["C", 0.3284, 0.4991, 0.536], ["C", 0.5014, 0.835, 0.5367], ["C", 0.4996, 0.3336, 0.5369], ["C", 0.6645, 0.6649, 0.5369], ["C", 0.8332, 0.9968, 0.5365], ["C", 0.6688, 0.1669, 0.5378], ["C", 0.8351, 0.5001, 0.5371], ["C", 0.0024, 0.8333, 0.5368], ["C", 0.9977, 0.3317, 0.5376], ["Si", 0.1657, 0.666, 0.4994], ["Si", 0.3342, 0.0004, 0.4987], ["Si", 0.1665, 0.1658, 0.4989], ["Si", 0.3322, 0.4998, 0.4988], ["Si", 0.5004, 0.8338, 0.4989], ["Si", 0.5001, 0.3335, 0.4992], ["Si", 0.6661, 0.6663, 0.4991], ["Si", 0.8334, 0.9995, 0.4989], ["Si", 0.6672, 0.1669, 0.4995], ["Si", 0.8339, 0.4997, 0.4994], ["Si", 0.0006, 0.8334, 0.499], ["Si", 0.9991, 0.3334, 0.4996], ["C", 0.1667, 0.5, 0.4862], ["C", 0.3333, 0.8333, 0.4862], ["C", 0.1667, 1.0, 0.4862], ["C", 0.3333, 0.3333, 0.4862], ["C", 0.5, 0.6667, 0.4862], ["C", 0.5, 0.1667, 0.4862], ["C", 0.6667, 0.5, 0.4862], ["C", 0.8333, 0.8333, 0.4862], ["C", 0.6667, 1.0, 0.4862], ["C", 0.8333, 0.3333, 0.4862], ["C", 0.0, 0.6667, 0.4862], ["C", 0.0, 0.1667, 0.4862], ["Si", 0.1667, 0.5, 0.4483], ["Si", 0.3333, 0.8333, 0.4483], ["Si", 0.1667, 1.0, 0.4483], ["Si", 0.3333, 0.3333, 0.4483], ["Si", 0.5, 0.6667, 0.4483], ["Si", 0.5, 0.1667, 0.4483], ["Si", 0.6667, 0.5, 0.4483], ["Si", 0.8333, 0.8333, 0.4483], ["Si", 0.6667, 1.0, 0.4483], ["Si", 0.8333, 0.3333, 0.4483], ["Si", 0.0, 0.6667, 0.4483], ["Si", 0.0, 0.1667, 0.4483], ["C", 0.1667, 0.6667, 0.4356], ["C", 0.3333, 0.0, 0.4356], ["C", 0.1667, 0.1667, 0.4356], ["C", 0.3333, 0.5, 0.4356], ["C", 0.5, 0.8333, 0.4356], ["C", 0.5, 0.3333, 0.4356], ["C", 0.6667, 0.6667, 0.4356], ["C", 0.8333, 0.0, 0.4356], ["C", 0.6667, 0.1667, 0.4356], ["C", 0.8333, 0.5, 0.4356], ["C", 0.0, 0.8333, 0.4356], ["C", 0.0, 0.3333, 0.4356], ["Si", 0.1667, 0.6667, 0.3978], ["Si", 0.3333, 0.0, 0.3978], ["Si", 0.1667, 0.1667, 0.3978], ["Si", 0.3333, 0.5, 0.3978], ["Si", 0.5, 0.8333, 0.3978], ["Si", 0.5, 0.3333, 0.3978], ["Si", 0.6667, 0.6667, 0.3978], ["Si", 0.8333, 0.0, 0.3978], ["Si", 0.6667, 0.1667, 0.3978], ["Si", 0.8333, 0.5, 0.3978], ["Si", 0.0, 0.8333, 0.3978], ["Si", 0.0, 0.3333, 0.3978], ["C", 1.0, 0.5, 0.3853], ["C", 0.1667, 0.8333, 0.3853], ["C", 0.0, 0.0, 0.3853], ["C", 0.1667, 0.3333, 0.3853], ["C", 0.3333, 0.6667, 0.3853], ["C", 0.3333, 0.1667, 0.3853], ["C", 0.5, 0.5, 0.3853], ["C", 0.6667, 0.8333, 0.3853], ["C", 0.5, 1.0, 0.3853], ["C", 0.6667, 0.3333, 0.3853], ["C", 0.8333, 0.6667, 0.3853], ["C", 0.8333, 0.1667, 0.3853], ["Si", 1.0, 0.5, 0.3474], ["Si", 0.1667, 0.8333, 0.3474], ["Si", 0.0, 0.0, 0.3474], ["Si", 0.1667, 0.3333, 0.3474], ["Si", 0.3333, 0.6667, 0.3474], ["Si", 0.3333, 0.1667, 0.3474], ["Si", 0.5, 0.5, 0.3474], ["Si", 0.6667, 0.8333, 0.3474], ["Si", 0.5, 1.0, 0.3474], ["Si", 0.6667, 0.3333, 0.3474], ["Si", 0.8333, 0.6667, 0.3474], ["Si", 0.8333, 0.1667, 0.3474], ["C", 0.1667, 0.6667, 0.3347], ["C", 0.3333, 0.0, 0.3347], ["C", 0.1667, 0.1667, 0.3347], ["C", 0.3333, 0.5, 0.3347], ["C", 0.5, 0.8333, 0.3347], ["C", 0.5, 0.3333, 0.3347], ["C", 0.6667, 0.6667, 0.3347], ["C", 0.8333, 0.0, 0.3347], ["C", 0.6667, 0.1667, 0.3347], ["C", 0.8333, 0.5, 0.3347], ["C", 0.0, 0.8333, 0.3347], ["C", 0.0, 0.3333, 0.3347], ["H", 0.1667, 0.6667, 0.3133], ["H", 0.3333, 0.0, 0.3133], ["H", 0.1667, 0.1667, 0.3133], ["H", 0.3333, 0.5, 0.3133], ["H", 0.5, 0.8333, 0.3133], ["H", 0.5, 0.3333, 0.3133], ["H", 0.6667, 0.6667, 0.3133], ["H", 0.8333, 0.0, 0.3133], ["H", 0.6667, 0.1667, 0.3133], ["H", 0.8333, 0.5, 0.3133], ["H", 0.0, 0.8333, 0.3133], ["H", 0.0, 0.3333, 0.3133], ["Si", 0.0037, 0.509, 0.9996], ["Si", 0.1653, 0.8345, 0.9999], ["Si", 0.9927, 0.9979, 0.9986], ["Si", 0.1705, 0.3368, 0.997], ["Si", 0.3331, 0.6715, 0.9981], ["Si", 0.3336, 0.1645, 0.9977], ["Si", 0.5026, 0.4949, 0.9991], ["Si", 0.6641, 0.8298, 0.9994], ["Si", 0.5047, 0.0028, 0.9981], ["Si", 0.6702, 0.3343, 0.9989], ["Si", 0.8326, 0.6663, 0.013], ["Si", 0.8377, 0.1717, 0.9989], ["C", 0.1686, 0.6705, 0.0128], ["C", 0.3349, 0.0001, 0.0117], ["C", 0.1649, 0.1657, 0.0106], ["C", 0.3368, 0.5027, 0.0109], ["C", 0.5006, 0.8344, 0.0119], ["C", 0.5006, 0.3301, 0.0122], ["C", 0.6644, 0.6649, 0.0136], ["C", 0.8301, 0.9999, 0.0121], ["C", 0.6697, 0.1688, 0.012], ["C", 0.8342, 0.4996, 0.014], ["C", 0.9995, 0.8357, 0.0138], ["C", 0.0043, 0.3391, 0.0114], ["Si", 0.1681, 0.6674, 0.0502], ["Si", 0.3345, 0.0003, 0.0497], ["Si", 0.1664, 0.1672, 0.0492], ["Si", 0.3332, 0.4999, 0.0493], ["Si", 0.4999, 0.8341, 0.0497], ["Si", 0.499, 0.3316, 0.0498], ["Si", 0.6641, 0.6664, 0.0518], ["Si", 0.8327, 0.0009, 0.0499], ["Si", 0.6665, 0.1663, 0.0498], ["Si", 0.8334, 0.4978, 0.0518], ["Si", 0.002, 0.8359, 0.0518], ["Si", 0.0016, 0.3344, 0.0496], ["C", 0.1667, 0.5, 0.063], ["C", 0.3333, 0.8333, 0.063], ["C", 0.1667, 1.0, 0.063], ["C", 0.3333, 0.3333, 0.063], ["C", 0.5, 0.6667, 0.063], ["C", 0.5, 0.1667, 0.063], ["C", 0.6667, 0.5, 0.063], ["C", 0.8333, 0.8333, 0.063], ["C", 0.6667, 1.0, 0.063], ["C", 0.8333, 0.3333, 0.063], ["C", 0.0, 0.6667, 0.063], ["C", 0.0, 0.1667, 0.063], ["Si", 0.1667, 0.5, 0.1009], ["Si", 0.3333, 0.8333, 0.1009], ["Si", 0.1667, 1.0, 0.1009], ["Si", 0.3333, 0.3333, 0.1009], ["Si", 0.5, 0.6667, 0.1009], ["Si", 0.5, 0.1667, 0.1009], ["Si", 0.6667, 0.5, 0.1009], ["Si", 0.8333, 0.8333, 0.1009], ["Si", 0.6667, 1.0, 0.1009], ["Si", 0.8333, 0.3333, 0.1009], ["Si", 0.0, 0.6667, 0.1009], ["Si", 0.0, 0.1667, 0.1009], ["C", 0.1667, 0.6667, 0.1136], ["C", 0.3333, 0.0, 0.1136], ["C", 0.1667, 0.1667, 0.1136], ["C", 0.3333, 0.5, 0.1136], ["C", 0.5, 0.8333, 0.1136], ["C", 0.5, 0.3333, 0.1136], ["C", 0.6667, 0.6667, 0.1136], ["C", 0.8333, 0.0, 0.1136], ["C", 0.6667, 0.1667, 0.1136], ["C", 0.8333, 0.5, 0.1136], ["C", 0.0, 0.8333, 0.1136], ["C", 0.0, 0.3333, 0.1136], ["Si", 0.1667, 0.6667, 0.1514], ["Si", 0.3333, 0.0, 0.1514], ["Si", 0.1667, 0.1667, 0.1514], ["Si", 0.3333, 0.5, 0.1514], ["Si", 0.5, 0.8333, 0.1514], ["Si", 0.5, 0.3333, 0.1514], ["Si", 0.6667, 0.6667, 0.1514], ["Si", 0.8333, 0.0, 0.1514], ["Si", 0.6667, 0.1667, 0.1514], ["Si", 0.8333, 0.5, 0.1514], ["Si", 0.0, 0.8333, 0.1514], ["Si", 0.0, 0.3333, 0.1514], ["C", 1.0, 0.5, 0.1639], ["C", 0.1667, 0.8333, 0.1639], ["C", 0.0, 0.0, 0.1639], ["C", 0.1667, 0.3333, 0.1639], ["C", 0.3333, 0.6667, 0.1639], ["C", 0.3333, 0.1667, 0.1639], ["C", 0.5, 0.5, 0.1639], ["C", 0.6667, 0.8333, 0.1639], ["C", 0.5, 1.0, 0.1639], ["C", 0.6667, 0.3333, 0.1639], ["C", 0.8333, 0.6667, 0.1639], ["C", 0.8333, 0.1667, 0.1639], ["Si", 1.0, 0.5, 0.2018], ["Si", 0.1667, 0.8333, 0.2018], ["Si", 0.0, 0.0, 0.2018], ["Si", 0.1667, 0.3333, 0.2018], ["Si", 0.3333, 0.6667, 0.2018], ["Si", 0.3333, 0.1667, 0.2018], ["Si", 0.5, 0.5, 0.2018], ["Si", 0.6667, 0.8333, 0.2018], ["Si", 0.5, 1.0, 0.2018], ["Si", 0.6667, 0.3333, 0.2018], ["Si", 0.8333, 0.6667, 0.2018], ["Si", 0.8333, 0.1667, 0.2018], ["C", 0.1667, 0.6667, 0.2145], ["C", 0.3333, 0.0, 0.2145], ["C", 0.1667, 0.1667, 0.2145], ["C", 0.3333, 0.5, 0.2145], ["C", 0.5, 0.8333, 0.2145], ["C", 0.5, 0.3333, 0.2145], ["C", 0.6667, 0.6667, 0.2145], ["C", 0.8333, 0.0, 0.2145], ["C", 0.6667, 0.1667, 0.2145], ["C", 0.8333, 0.5, 0.2145], ["C", 0.0, 0.8333, 0.2145], ["C", 0.0, 0.3333, 0.2145], ["H", 0.1667, 0.6667, 0.2359], ["H", 0.3333, 0.0, 0.2359], ["H", 0.1667, 0.1667, 0.2359], ["H", 0.3333, 0.5, 0.2359], ["H", 0.5, 0.8333, 0.2359], ["H", 0.5, 0.3333, 0.2359], ["H", 0.6667, 0.6667, 0.2359], ["H", 0.8333, 0.0, 0.2359], ["H", 0.6667, 0.1667, 0.2359], ["H", 0.8333, 0.5, 0.2359], ["H", 0.0, 0.8333, 0.2359], ["H", 0.0, 0.3333, 0.2359], ["Ba", 0.1858, 0.4583, 0.6149], ["O", 0.3363, 0.1538, 0.5822], ["O", 0.8192, 0.5742, 0.7567], ["O", 0.6706, 0.3412, 0.5826], ["O", 0.28, 0.0775, 0.7532], ["O", 0.6968, 0.3547, 0.9673], ["Ba", 0.306, 0.8919, 0.934], ["Ba", 0.4576, 0.7051, 0.7467], ["O", 0.6407, 0.5007, 0.6703], ["O", 0.0163, 0.4585, 0.6777], ["O", 0.4607, 0.6619, 0.6291], ["O", 0.0054, 0.5025, 0.5851], ["O", 0.363, 0.8618, 0.6262], ["O", 0.1589, 0.3097, 0.581], ["O", 0.1756, 0.5296, 0.7307], ["Nb", 0.7986, 0.6261, 0.791], ["O", 0.4695, 0.4951, 0.5811], ["O", 0.3265, 0.6823, 0.9657], ["Ba", 0.1403, 0.1179, 0.931], ["Ba", 0.6242, 0.7312, 0.6703], ["Ba", 0.7529, 0.242, 0.6183], ["O", 0.6701, 0.9599, 0.6273], ["O", 0.515, 0.0055, 0.9655], ["Ba", 0.5367, 0.3154, 0.931], ["O", 0.9835, 0.9871, 0.5825], ["Ba", 0.0362, 0.9929, 0.6733], ["O", 0.9953, 0.4047, 0.873], ["O", 0.9789, 0.8331, 0.9086], ["O", 0.6589, 0.8432, 0.7153], ["O", 0.6318, 0.6459, 0.798], ["Ba", 0.8588, 0.6868, 0.9535], ["Ba", 0.8258, 0.5235, 0.702], ["O", 0.3453, 0.1067, 0.9024], ["O", 0.973, 0.1426, 0.633], ["O", 0.3554, 0.8148, 0.784], ["Ba", 0.7055, 0.9852, 0.9362], ["Ba", 0.1389, 0.24, 0.7615], ["O", 0.378, 0.899, 0.7252], ["O", 0.6566, 0.8003, 0.9673], ["Ba", 0.7275, 0.2521, 0.7835], ["O", 0.219, 0.3686, 0.8981], ["Ba", 0.0228, 0.6351, 0.8452], ["Nb", 0.8109, 0.7678, 0.8887], ["Nb", 0.1358, 0.3588, 0.8649], ["O", 0.193, 0.8626, 0.5822], ["Ba", 0.783, 0.0988, 0.7198], ["Ba", 0.1194, 0.7746, 0.7523], ["Ba", 0.4187, 0.574, 0.9345], ["Nb", 0.8617, 0.9916, 0.6105], ["O", 0.8359, 0.672, 0.5814], ["Ba", 0.8058, 0.9476, 0.8307], ["O", 0.0698, 0.1739, 0.8509], ["O", 0.4963, 0.9982, 0.5835], ["O", 0.6085, 0.2109, 0.7344], ["O", 0.2019, 0.9849, 0.6354], ["Nb", 0.146, 0.4314, 0.6984], ["O", 0.7632, 0.9118, 0.886], ["Nb", 0.4953, 0.8161, 0.6078], ["O", 0.6754, 0.612, 0.9093], ["O", 0.1773, 0.344, 0.9641], ["O", 0.0398, 0.78, 0.6973], ["O", 0.5951, 0.0452, 0.8185], ["O", 0.3362, 0.4747, 0.7856], ["O", 0.5265, 0.4963, 0.9671], ["Ba", 0.6371, 0.5219, 0.612], ["O", 0.9683, 0.7955, 0.7964], ["O", 0.662, 0.8368, 0.5828], ["O", 0.077, 0.2334, 0.7066], ["O", 0.3371, 0.1619, 0.9652], ["O", 0.8339, 0.1373, 0.5831], ["O", 0.8498, 0.1784, 0.9664], ["O", 0.8528, 0.8436, 0.6335], ["O", 0.8472, 0.7372, 0.8535], ["O", 0.258, 0.5042, 0.8402], ["Ba", 0.2681, 0.8227, 0.6758], ["Nb", 0.3478, 0.0337, 0.6091], ["O", 0.2855, 0.8676, 0.8396], ["O", 0.3497, 0.6855, 0.5816], ["O", 0.491, 0.1829, 0.6294], ["Ba", 0.014, 0.7189, 0.6148], ["Ba", 0.3048, 0.1208, 0.856], ["Ba", 0.3993, 0.3074, 0.6625], ["O", 0.5031, 0.7472, 0.8293], ["O", 0.8147, 0.4911, 0.8116], ["O", 0.1375, 0.8339, 0.9683], ["O", 0.9947, 0.5327, 0.968], ["Ba", 0.002, 0.3825, 0.9351], ["O", 0.4448, 0.3923, 0.8332], ["O", 0.8836, 0.161, 0.7669], ["O", 0.9682, 0.9692, 0.9668], ["Nb", 0.4321, 0.5363, 0.8172], ["Nb", 0.4276, 0.8672, 0.818], ["Nb", 0.4101, 0.0865, 0.7277], ["O", 0.3435, 0.1055, 0.6944], ["O", 0.3251, 0.5123, 0.6819]]}, "structure_after_r2scan": {"lattice_angstrom": [[9.228, 5.328, 0.0], [-9.228, 5.328, 0.0], [0.0, 0.0, 49.899]], "sites_fractional": [["Si", 0.9994, 0.4982, 0.5519], ["Si", 0.1716, 0.8381, 0.5494], ["Si", 0.9992, 0.9978, 0.5487], ["Si", 0.1642, 0.3281, 0.5493], ["Si", 0.3342, 0.6673, 0.5484], ["Si", 0.3344, 0.1668, 0.5487], ["Si", 0.4911, 0.4964, 0.5494], ["Si", 0.6661, 0.831, 0.549], ["Si", 0.501, 0.0012, 0.5495], ["Si", 0.6673, 0.3376, 0.5505], ["Si", 0.8356, 0.6671, 0.5489], ["Si", 0.8339, 0.1619, 0.5498], ["C", 0.166, 0.667, 0.5379], ["C", 0.3366, 0.0016, 0.5363], ["C", 0.1666, 0.1632, 0.5365], ["C", 0.3287, 0.4991, 0.5361], ["C", 0.5015, 0.8349, 0.5368], ["C", 0.4992, 0.3334, 0.5368], ["C", 0.6648, 0.6643, 0.5373], ["C", 0.8325, 0.9968, 0.5364], ["C", 0.668, 0.1677, 0.5381], ["C", 0.8353, 0.5002, 0.5371], ["C", 0.0028, 0.834, 0.5367], ["C", 0.9978, 0.3316, 0.5375], ["Si", 0.1658, 0.6661, 0.4994], ["Si", 0.3341, 0.0003, 0.4987], ["Si", 0.1667, 0.1658, 0.4988], ["Si", 0.3321, 0.4997, 0.4987], ["Si", 0.5004, 0.8338, 0.4988], ["Si", 0.4999, 0.3334, 0.499], ["Si", 0.6661, 0.666, 0.4991], ["Si", 0.8332, 0.9994, 0.4987], ["Si", 0.667, 0.1671, 0.4994], ["Si", 0.8339, 0.4997, 0.4993], ["Si", 0.0008, 0.8335, 0.4988], ["Si", 0.9992, 0.3334, 0.4994], ["C", 0.1667, 0.5, 0.4862], ["C", 0.3333, 0.8333, 0.4862], ["C", 0.1667, 1.0, 0.4862], ["C", 0.3333, 0.3333, 0.4862], ["C", 0.5, 0.6667, 0.4862], ["C", 0.5, 0.1667, 0.4862], ["C", 0.6667, 0.5, 0.4862], ["C", 0.8333, 0.8333, 0.4862], ["C", 0.6667, 1.0, 0.4862], ["C", 0.8333, 0.3333, 0.4862], ["C", 0.0, 0.6667, 0.4862], ["C", 0.0, 0.1667, 0.4862], ["Si", 0.1667, 0.5, 0.4483], ["Si", 0.3333, 0.8333, 0.4483], ["Si", 0.1667, 1.0, 0.4483], ["Si", 0.3333, 0.3333, 0.4483], ["Si", 0.5, 0.6667, 0.4483], ["Si", 0.5, 0.1667, 0.4483], ["Si", 0.6667, 0.5, 0.4483], ["Si", 0.8333, 0.8333, 0.4483], ["Si", 0.6667, 1.0, 0.4483], ["Si", 0.8333, 0.3333, 0.4483], ["Si", 0.0, 0.6667, 0.4483], ["Si", 0.0, 0.1667, 0.4483], ["C", 0.1667, 0.6667, 0.4356], ["C", 0.3333, 0.0, 0.4356], ["C", 0.1667, 0.1667, 0.4356], ["C", 0.3333, 0.5, 0.4356], ["C", 0.5, 0.8333, 0.4356], ["C", 0.5, 0.3333, 0.4356], ["C", 0.6667, 0.6667, 0.4356], ["C", 0.8333, 0.0, 0.4356], ["C", 0.6667, 0.1667, 0.4356], ["C", 0.8333, 0.5, 0.4356], ["C", 0.0, 0.8333, 0.4356], ["C", 0.0, 0.3333, 0.4356], ["Si", 0.1667, 0.6667, 0.3978], ["Si", 0.3333, 0.0, 0.3978], ["Si", 0.1667, 0.1667, 0.3978], ["Si", 0.3333, 0.5, 0.3978], ["Si", 0.5, 0.8333, 0.3978], ["Si", 0.5, 0.3333, 0.3978], ["Si", 0.6667, 0.6667, 0.3978], ["Si", 0.8333, 0.0, 0.3978], ["Si", 0.6667, 0.1667, 0.3978], ["Si", 0.8333, 0.5, 0.3978], ["Si", 0.0, 0.8333, 0.3978], ["Si", 0.0, 0.3333, 0.3978], ["C", 1.0, 0.5, 0.3853], ["C", 0.1667, 0.8333, 0.3853], ["C", 0.0, 0.0, 0.3853], ["C", 0.1667, 0.3333, 0.3853], ["C", 0.3333, 0.6667, 0.3853], ["C", 0.3333, 0.1667, 0.3853], ["C", 0.5, 0.5, 0.3853], ["C", 0.6667, 0.8333, 0.3853], ["C", 0.5, 1.0, 0.3853], ["C", 0.6667, 0.3333, 0.3853], ["C", 0.8333, 0.6667, 0.3853], ["C", 0.8333, 0.1667, 0.3853], ["Si", 1.0, 0.5, 0.3474], ["Si", 0.1667, 0.8333, 0.3474], ["Si", 0.0, 0.0, 0.3474], ["Si", 0.1667, 0.3333, 0.3474], ["Si", 0.3333, 0.6667, 0.3474], ["Si", 0.3333, 0.1667, 0.3474], ["Si", 0.5, 0.5, 0.3474], ["Si", 0.6667, 0.8333, 0.3474], ["Si", 0.5, 1.0, 0.3474], ["Si", 0.6667, 0.3333, 0.3474], ["Si", 0.8333, 0.6667, 0.3474], ["Si", 0.8333, 0.1667, 0.3474], ["C", 0.1667, 0.6667, 0.3347], ["C", 0.3333, 0.0, 0.3347], ["C", 0.1667, 0.1667, 0.3347], ["C", 0.3333, 0.5, 0.3347], ["C", 0.5, 0.8333, 0.3347], ["C", 0.5, 0.3333, 0.3347], ["C", 0.6667, 0.6667, 0.3347], ["C", 0.8333, 0.0, 0.3347], ["C", 0.6667, 0.1667, 0.3347], ["C", 0.8333, 0.5, 0.3347], ["C", 0.0, 0.8333, 0.3347], ["C", 0.0, 0.3333, 0.3347], ["H", 0.1667, 0.6667, 0.3133], ["H", 0.3333, 0.0, 0.3133], ["H", 0.1667, 0.1667, 0.3133], ["H", 0.3333, 0.5, 0.3133], ["H", 0.5, 0.8333, 0.3133], ["H", 0.5, 0.3333, 0.3133], ["H", 0.6667, 0.6667, 0.3133], ["H", 0.8333, 0.0, 0.3133], ["H", 0.6667, 0.1667, 0.3133], ["H", 0.8333, 0.5, 0.3133], ["H", 0.0, 0.8333, 0.3133], ["H", 0.0, 0.3333, 0.3133], ["Si", 0.0027, 0.5093, 0.9996], ["Si", 0.1643, 0.8341, 0.9997], ["Si", 0.9908, 0.9955, 0.9986], ["Si", 0.1699, 0.3354, 0.9972], ["Si", 0.3321, 0.6705, 0.9981], ["Si", 0.3333, 0.1644, 0.9981], ["Si", 0.5036, 0.4949, 0.9992], ["Si", 0.663, 0.8286, 0.9996], ["Si", 0.5035, 0.002, 0.998], ["Si", 0.6703, 0.3338, 0.9992], ["Si", 0.8323, 0.6656, 0.012], ["Si", 0.8357, 0.1695, 0.999], ["C", 0.1682, 0.6702, 0.0127], ["C", 0.3341, 0.9995, 0.0114], ["C", 0.1638, 0.1644, 0.0104], ["C", 0.3366, 0.5019, 0.0106], ["C", 0.4996, 0.8338, 0.0117], ["C", 0.5003, 0.3296, 0.0121], ["C", 0.6643, 0.6644, 0.0136], ["C", 0.8295, 0.999, 0.0121], ["C", 0.6686, 0.1676, 0.0119], ["C", 0.8336, 0.4992, 0.014], ["C", 0.9991, 0.835, 0.0136], ["C", 0.0033, 0.3383, 0.0109], ["Si", 0.168, 0.6674, 0.0502], ["Si", 0.3343, 0.9998, 0.0496], ["Si", 0.1659, 0.1667, 0.0492], ["Si", 0.3333, 0.4998, 0.0493], ["Si", 0.4998, 0.834, 0.0497], ["Si", 0.4991, 0.3314, 0.0499], ["Si", 0.6644, 0.6662, 0.0518], ["Si", 0.8324, 0.0005, 0.0499], ["Si", 0.6662, 0.166, 0.0498], ["Si", 0.8332, 0.498, 0.0519], ["Si", 0.0015, 0.8353, 0.0517], ["Si", 0.0014, 0.3345, 0.0495], ["C", 0.1667, 0.5, 0.063], ["C", 0.3333, 0.8333, 0.063], ["C", 0.1667, 1.0, 0.063], ["C", 0.3333, 0.3333, 0.063], ["C", 0.5, 0.6667, 0.063], ["C", 0.5, 0.1667, 0.063], ["C", 0.6667, 0.5, 0.063], ["C", 0.8333, 0.8333, 0.063], ["C", 0.6667, 1.0, 0.063], ["C", 0.8333, 0.3333, 0.063], ["C", 0.0, 0.6667, 0.063], ["C", 0.0, 0.1667, 0.063], ["Si", 0.1667, 0.5, 0.1009], ["Si", 0.3333, 0.8333, 0.1009], ["Si", 0.1667, 1.0, 0.1009], ["Si", 0.3333, 0.3333, 0.1009], ["Si", 0.5, 0.6667, 0.1009], ["Si", 0.5, 0.1667, 0.1009], ["Si", 0.6667, 0.5, 0.1009], ["Si", 0.8333, 0.8333, 0.1009], ["Si", 0.6667, 1.0, 0.1009], ["Si", 0.8333, 0.3333, 0.1009], ["Si", 0.0, 0.6667, 0.1009], ["Si", 0.0, 0.1667, 0.1009], ["C", 0.1667, 0.6667, 0.1136], ["C", 0.3333, 0.0, 0.1136], ["C", 0.1667, 0.1667, 0.1136], ["C", 0.3333, 0.5, 0.1136], ["C", 0.5, 0.8333, 0.1136], ["C", 0.5, 0.3333, 0.1136], ["C", 0.6667, 0.6667, 0.1136], ["C", 0.8333, 0.0, 0.1136], ["C", 0.6667, 0.1667, 0.1136], ["C", 0.8333, 0.5, 0.1136], ["C", 0.0, 0.8333, 0.1136], ["C", 0.0, 0.3333, 0.1136], ["Si", 0.1667, 0.6667, 0.1514], ["Si", 0.3333, 0.0, 0.1514], ["Si", 0.1667, 0.1667, 0.1514], ["Si", 0.3333, 0.5, 0.1514], ["Si", 0.5, 0.8333, 0.1514], ["Si", 0.5, 0.3333, 0.1514], ["Si", 0.6667, 0.6667, 0.1514], ["Si", 0.8333, 0.0, 0.1514], ["Si", 0.6667, 0.1667, 0.1514], ["Si", 0.8333, 0.5, 0.1514], ["Si", 0.0, 0.8333, 0.1514], ["Si", 0.0, 0.3333, 0.1514], ["C", 1.0, 0.5, 0.1639], ["C", 0.1667, 0.8333, 0.1639], ["C", 0.0, 0.0, 0.1639], ["C", 0.1667, 0.3333, 0.1639], ["C", 0.3333, 0.6667, 0.1639], ["C", 0.3333, 0.1667, 0.1639], ["C", 0.5, 0.5, 0.1639], ["C", 0.6667, 0.8333, 0.1639], ["C", 0.5, 1.0, 0.1639], ["C", 0.6667, 0.3333, 0.1639], ["C", 0.8333, 0.6667, 0.1639], ["C", 0.8333, 0.1667, 0.1639], ["Si", 1.0, 0.5, 0.2018], ["Si", 0.1667, 0.8333, 0.2018], ["Si", 0.0, 0.0, 0.2018], ["Si", 0.1667, 0.3333, 0.2018], ["Si", 0.3333, 0.6667, 0.2018], ["Si", 0.3333, 0.1667, 0.2018], ["Si", 0.5, 0.5, 0.2018], ["Si", 0.6667, 0.8333, 0.2018], ["Si", 0.5, 1.0, 0.2018], ["Si", 0.6667, 0.3333, 0.2018], ["Si", 0.8333, 0.6667, 0.2018], ["Si", 0.8333, 0.1667, 0.2018], ["C", 0.1667, 0.6667, 0.2145], ["C", 0.3333, 0.0, 0.2145], ["C", 0.1667, 0.1667, 0.2145], ["C", 0.3333, 0.5, 0.2145], ["C", 0.5, 0.8333, 0.2145], ["C", 0.5, 0.3333, 0.2145], ["C", 0.6667, 0.6667, 0.2145], ["C", 0.8333, 0.0, 0.2145], ["C", 0.6667, 0.1667, 0.2145], ["C", 0.8333, 0.5, 0.2145], ["C", 0.0, 0.8333, 0.2145], ["C", 0.0, 0.3333, 0.2145], ["H", 0.1667, 0.6667, 0.2359], ["H", 0.3333, 0.0, 0.2359], ["H", 0.1667, 0.1667, 0.2359], ["H", 0.3333, 0.5, 0.2359], ["H", 0.5, 0.8333, 0.2359], ["H", 0.5, 0.3333, 0.2359], ["H", 0.6667, 0.6667, 0.2359], ["H", 0.8333, 0.0, 0.2359], ["H", 0.6667, 0.1667, 0.2359], ["H", 0.8333, 0.5, 0.2359], ["H", 0.0, 0.8333, 0.2359], ["H", 0.0, 0.3333, 0.2359], ["Ba", 0.1904, 0.4569, 0.6146], ["O", 0.3382, 0.1537, 0.5823], ["O", 0.8254, 0.6038, 0.7666], ["O", 0.6682, 0.3477, 0.5828], ["O", 0.2827, 0.1229, 0.7552], ["O", 0.7, 0.3551, 0.9674], ["Ba", 0.3037, 0.8782, 0.9345], ["Ba", 0.4256, 0.7108, 0.7498], ["O", 0.6504, 0.5268, 0.6719], ["O", 0.9546, 0.4086, 0.6903], ["O", 0.4664, 0.665, 0.6301], ["O", 0.0044, 0.5001, 0.5851], ["O", 0.3561, 0.8541, 0.6268], ["O", 0.1573, 0.3074, 0.5809], ["O", 0.1931, 0.4856, 0.7318], ["Nb", 0.815, 0.663, 0.8011], ["O", 0.4672, 0.4908, 0.5813], ["O", 0.3237, 0.6791, 0.9655], ["Ba", 0.1416, 0.1151, 0.9329], ["Ba", 0.6388, 0.76, 0.6693], ["Ba", 0.7596, 0.2538, 0.6168], ["O", 0.6677, 0.9632, 0.627], ["O", 0.5131, 0.0054, 0.9651], ["Ba", 0.5352, 0.3055, 0.9326], ["O", 0.9832, 0.9898, 0.5822], ["Ba", 0.039, 0.0139, 0.6701], ["O", 0.003, 0.4025, 0.8779], ["O", 0.9819, 0.7843, 0.9011], ["O", 0.6183, 0.8417, 0.7162], ["O", 0.6233, 0.6352, 0.8049], ["Ba", 0.8558, 0.684, 0.9524], ["Ba", 0.8198, 0.544, 0.7068], ["O", 0.3425, 0.0986, 0.9035], ["O", 0.9708, 0.1476, 0.6321], ["O", 0.3246, 0.8259, 0.7869], ["Ba", 0.7045, 0.9803, 0.9366], ["Ba", 0.1326, 0.2608, 0.7672], ["O", 0.3801, 0.9365, 0.7304], ["O", 0.6541, 0.7973, 0.9674], ["Ba", 0.7438, 0.3007, 0.7887], ["O", 0.2299, 0.3585, 0.8974], ["Ba", 0.042, 0.6477, 0.8564], ["Nb", 0.8172, 0.7719, 0.8852], ["Nb", 0.1503, 0.3747, 0.8656], ["O", 0.1927, 0.8628, 0.5823], ["Ba", 0.7569, 0.0904, 0.7289], ["Ba", 0.1037, 0.8317, 0.754], ["Ba", 0.4167, 0.5682, 0.9356], ["Nb", 0.861, 0.9973, 0.6089], ["O", 0.8456, 0.6777, 0.5813], ["Ba", 0.8294, 0.9913, 0.8249], ["O", 0.0786, 0.2043, 0.846], ["O", 0.4938, 0.9954, 0.5837], ["O", 0.6151, 0.2444, 0.7402], ["O", 0.2053, 0.988, 0.636], ["Nb", 0.1059, 0.3818, 0.7004], ["O", 0.8176, 0.9445, 0.8873], ["Nb", 0.4935, 0.8161, 0.6079], ["O", 0.6697, 0.6347, 0.9066], ["O", 0.1776, 0.3406, 0.9641], ["O", 0.0503, 0.8027, 0.7015], ["O", 0.5582, 0.0801, 0.818], ["O", 0.3269, 0.4998, 0.7915], ["O", 0.5311, 0.4958, 0.967], ["Ba", 0.646, 0.5479, 0.611], ["O", 0.9529, 0.8568, 0.7979], ["O", 0.6618, 0.8354, 0.583], ["O", 0.027, 0.189, 0.712], ["O", 0.3372, 0.1632, 0.9654], ["O", 0.8299, 0.1356, 0.5827], ["O", 0.8464, 0.1724, 0.9663], ["O", 0.8546, 0.8516, 0.633], ["O", 0.8283, 0.736, 0.8486], ["O", 0.2569, 0.5509, 0.8456], ["Ba", 0.2923, 0.8776, 0.6771], ["Nb", 0.349, 0.0318, 0.6083], ["O", 0.279, 0.88, 0.844], ["O", 0.352, 0.6851, 0.5817], ["O", 0.4934, 0.1709, 0.6304], ["Ba", 0.0188, 0.7153, 0.6149], ["Ba", 0.3107, 0.1371, 0.8582], ["Ba", 0.4181, 0.3229, 0.6597], ["O", 0.5101, 0.7845, 0.8283], ["O", 0.8686, 0.5394, 0.8179], ["O", 0.1364, 0.8363, 0.9678], ["O", 0.9945, 0.5361, 0.9677], ["Ba", 0.0007, 0.3784, 0.9367], ["O", 0.4134, 0.4155, 0.8418], ["O", 0.8667, 0.1569, 0.7786], ["O", 0.9626, 0.9641, 0.9665], ["Nb", 0.4305, 0.5655, 0.822], ["Nb", 0.4137, 0.8901, 0.8194], ["Nb", 0.4185, 0.1253, 0.7317], ["O", 0.3697, 0.1445, 0.6969], ["O", 0.2397, 0.4222, 0.6737]]}, "definitions": "The barrier for holes is the channel's valence edge less the insulator's, and that for electrons is the insulator's conduction edge less the channel's. By our own rule, the glass's valence edge passes over one filled level for every 20 anions, which in oxides usually puts it 0.2 to 0.7 eV under the highest, and with nitrogen can put it further. Its conduction edge passes over up to as many empty levels that are spread over fewer than ten atoms.", "run_times": ["r²SCAN and HSE06 on the channel's crystal (8 atoms): 8 s on 16 vCPUs (Intel Xeon).", "melt, quench and vibrations of the glass with PET-MAD, 6 runs (98 atoms): 2,192 to 2,291 s each on 4 vCPUs (AMD EPYC).", "r²SCAN relaxation of the glass in the DFT code, 6 runs (98 atoms): 448 to 1,599 s each on 16 vCPUs (AMD EPYC, Intel Xeon).", "levels of the glass in the DFT code, once with HSE06 and twice with dielectric-dependent PBE0, 6 runs (98 atoms): 342 to 1,246 s each on 16 vCPUs (AMD EPYC, Intel Xeon).", "melt and quench of the insulator on the channel with PET-MAD, 10 runs (263 atoms): 698 to 8,855 s each on 16 vCPUs (AMD EPYC, Intel Xeon).", "r²SCAN relaxation of the stack in the DFT code, 10 runs (359 atoms): 239 to 1,002 s each on 16 vCPUs (AMD EPYC, Intel Xeon)."]}